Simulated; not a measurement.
{"formula": "Mg4In2N", "space_group": "I4_1/amd", "property": "relaxed structure and formation energy", "method": {"name": "r²SCAN", "program": "dft", "known_error": "On alloys and other crystals with few anions or none in our tests, it missed measured formation enthalpies by 0.05 eV per atom and volumes by 1.5% on average. Its competing phases and elements may have used one too. Put on one zero, their energies agreed within 0.13 meV per atom in nine of ten, but about one magnetic run in fifty ended in another state."}, "notes": ["A learned potential took the relaxation's first steps, and DFT finished it. No distortion of lower symmetry was looked for, except any that an order of spins or orbitals brings, so the crystal may be unstable against one.", "The hull is built from a list of measured and predicted phases of these elements, in the same method. Most of those were relaxed by a learned potential and then loosely by DFT, which in a few left the potential's cell as it was.", "The states at the Fermi level are averaged over about 0.1 eV.", "A label such as Mg1 counts that element's sites, in the structure's order.", "The formation energy is relative to hcp Mg, tetragonal In and N₂ molecules.", "Our list of phases has no other structure of this formula, so none was compared."], "values": {"formation_energy_eV_per_atom": -0.401, "energy_above_hull_meV_per_atom": 14, "cohesive_energy_eV_per_atom": 2.75, "band_gap_eV": 0.0, "states_at_fermi_level_per_eV_per_atom": 0.13, "unenhanced_sommerfeld_coefficient_mJ_per_K2_per_mol_of_atoms": 0.31, "density_g_per_cm3": 4.45, "volume_Å3_per_atom": 18.15, "magnetic_order": "none", "dimensions_of_bonding": 3, "is_polar": false, "nearest_neighbours_Å": {"Mg–N": 2.12, "In–In": 2.96}, "neighbours": {"Mg1": "2 N at 2.20 Å (177° apart), 8 Mg (2 at 3.02, 2 at 3.09 and 4 at 3.11 Å) and 4 In (2 at 3.15 and 2 at 3.22 Å)", "Mg2": "1 N at 2.12 Å, 4 Mg (2 at 3.02 and 2 at 3.09 Å) and 6 In (2 at 3.08 and 4 at 3.11 Å)", "In": "2 In at 2.96 Å and 10 Mg at 3.08 to 3.22 Å [cuboctahedron]", "N": "6 Mg (2 at 2.12 and 4 at 2.20 Å) [NMg₆ octahedron]"}, "lowest_mixture_of_other_formulas": [{"formula": "MgIn", "space_group": "P4/mmm", "share_of_atoms": 0.429, "formation_energy_eV_per_atom": -0.136, "structure_is_from": "the Materials Project"}, {"formula": "Mg3N2", "space_group": "Ia-3", "share_of_atoms": 0.357, "formation_energy_eV_per_atom": -0.922, "structure_is_from": "the Materials Project"}, {"formula": "Mg2In", "space_group": "P-62m", "share_of_atoms": 0.214, "formation_energy_eV_per_atom": -0.13, "structure_is_from": "the Materials Project"}], "energy_above_that_mixture_meV_per_atom": 14}, "structure": {"origin_choice": 2, "cell": {"a": 4.393, "c": 26.34}, "sites": [["Mg", "8e", 0, 0.25, 0.1231], ["Mg", "8e", 0, 0.25, 0.7945], ["In", "8e", 0, 0.25, 0.2875], ["N", "4a", 0, 0.75, 0.125]], "relaxed_in": "r²SCAN", "before_relaxation": {"source": "a calculated one, made by putting other elements into a structure from the Materials Project or the Crystallography Open Database and relaxing it with the learned potential PET-OMat", "space_group": "I4_1/amd", "origin_choice": 2, "cell": {"a": 4.434, "c": 26.4}, "sites": [["Mg", "8e", 0, 0.25, 0.1234], ["Mg", "8e", 0, 0.25, 0.7935], ["In", "8e", 0, 0.25, 0.2884], ["N", "4a", 0, 0.75, 0.125]]}}, "notes_on_the_results": {"notes": ["The relaxed crystal is itself among the listed phases, one built by analogy with a form of Ca₄In₂N.", "No moments survive from a start with parallel spins."]}, "run_times": {"relaxation_and_ground_state": ["The learned potential PET-MAD, first guess at the structure, which DFT may not use (14 atoms): 26 s on 4 vCPUs (AMD EPYC).", "r²SCAN single point, 4 runs (14 atoms): from 15 s (49 k-points, spin-polarised) to 22 s (400 k-points) on 4 vCPUs, summing to 75 s.", "r²SCAN relaxation, 2 runs (14 atoms): 8 s (144 k-points, 5 steps) and 11 s (400 k-points, 4 steps) on 16 vCPUs.", "r²SCAN single point with band energies (14 atoms, 243 k-points, bands at 127 k-points): 36 s on 4 vCPUs (Intel Xeon 6975P-C).", "Together these used 14 vCPU-minutes."]}}